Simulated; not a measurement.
{"formula": "HfO2", "space_group": "P2_1/c", "property": "point defect", "of": {"defect": "Ho on Hf's site"}, "method": {"name": "r²SCAN supercell at one k-point, searched from several starting structures in PBEsol, relaxed in VASP, given its energies by single points in our DFT code, corrected for its size, and set against HSE06's band edges, with VASP's changes of energy in a larger supercell of 144 atoms, with the 4f electrons of Ho held in the core, as many as Ho³⁺ has", "program": "VASP 6.6.1 for the supercells' structures, with our DFT code for their energies, our DFT code for the band edges and the permittivity, and pydefect 0.10.1 for the correction", "known_error": "This sort of defect wasn't checked systematically, but donors' levels deeper than 0.1 eV were 0.4 eV from measured ones on average, and anion vacancies' 0.6 eV; any level at which the 4f shell of Ho gains or loses an electron is missing, and so is any charge that needs one, and localised holes were up to 0.8 eV too deep; formation energies were 0.5 eV off for Schottky and Frenkel pairs, nearly all in halides, and a like calculation of neutral oxygen vacancies was 0.8 eV off; those tests had no larger supercell. All those tests but the oxygen vacancies' had VASP's energies for the supercells, and not our DFT code's. The cells weren't relaxed again in our DFT code, which would usually change the energies only slightly. A capture's relaxation and emission peak are more sensitive to that."}, "notes": ["Charges from +1 to −1 were calculated, in a supercell of 72 atoms whose images lie 9.5 Å apart. There, at one mean-value k-point, away from Γ, VASP relaxed 26 defect structures with PBEsol, and then, with r²SCAN, the best at each charge that the defect held. A relaxation stops, often at its first step in the second functional, once it is predicted to gain under 4 meV more in the first or 8 meV in the second, and that gain is counted. One that runs out of steps may have up to 50 meV left. The size correction (after Kumagai and Oba) uses a static permittivity of 15 to 20 by axis.", "The 4f electrons of Ho are held in the core, so any band edge, level or trapping that they would bring is left out.", "The remaining notes are on the crystal's structure and ground state.", "The gap in r²SCAN is typically 20 to 30% too narrow, by our tests."], "caution": "Some of these results are doubtful; see the notes after them.", "structure": {"cell": {"a": 5.115, "b": 5.181, "c": 5.296, "beta": 99.48}, "sites": [["Hf", "4e", 0.2238, 0.0419, 0.2918], ["O", "4e", 0.0519, 0.7424, 0.5216], ["O", "4e", 0.4302, 0.1667, 0.6556]], "relaxed_in": "r²SCAN", "starting_structure": "a measured one from the Crystallography Open Database"}, "values": {"host_band_gap_eV": 5.69, "stable_charges": [1, 0, -1], "transition_levels": [{"charges": "+1/0", "above_valence_band_eV": null, "below_conduction_band_eV": null}, {"charges": "0/-1", "above_valence_band_eV": 0.77, "below_conduction_band_eV": 4.92, "kind": "hole localised at the defect"}], "formation_energy_with_fermi_level_at_valence_band_top_eV": {"+1": null, "0": 1.82, "-1": 2.59}, "formation_energy_with_fermi_level_in_mid_gap_eV": -0.25, "growth_for_these_energies": {"favours_the_defect": "most", "chemical_potentials_from_elements_at_0_K_eV": {"Ho": -8.4, "Hf": -9.21}, "in_equilibrium_with": ["O₂ gas at 1000 K and 1 bar", "solid Ho₄Hf₃O₁₂ from our own calculations"]}, "unpaired_electrons_outside_4f_shells": {"+1": null, "0": 1, "-1": 0}, "capture_of_a_carrier": {"charge_before": 0, "captures": "electron", "zero_phonon_line_eV": 4.92, "relaxation_energy_eV": 1.06, "mean_phonon_energy_meV": 48, "huang_rhys_factor": 21.9, "classical_barrier_to_nonradiative_capture_eV": 3.53, "emission_peak_if_radiative_eV": 3.86, "emission_width_at_300_K_eV": 0.62}}, "ground_state": {"method": "r²SCAN", "program": "our DFT code", "energy_above_hull_meV_per_atom": 0, "magnetic_order": "none"}, "notes_on_the_results": {"notes": ["Aligned by the mean electrostatic potential, HSE06's valence-band top lies 0.69 eV below r²SCAN's, and its conduction-band bottom 0.45 eV above r²SCAN's, whose gap is 4.55 eV with the supercell's settings. These values leave out spin–orbit coupling, which hardly changes the ground state's gap. Unless it is said below, a deep level stays put while those edges move, so its depth changes by that edge's shift.", "The formation energies and levels are from single points in our DFT code with r²SCAN, at the same k-point, on the structures that VASP relaxed: the perfect cell's and the defect's at charges of +1 and −1, and also as the trapped hole distorts it. The elements' energies are our DFT code's too, as the chemical potentials are. The structures, the spins, the orbitals that decide which states count, the changes in the larger supercell and the relaxation that follows a capture are VASP's. So are r²SCAN's own gap and band edges above, and the energy by which the perfect crystal traps a carrier, which therefore compares only roughly with the energies here. Our DFT code holds the 4f electrons of Ho in the core too, with an f projector that was set by agreement with VASP.", "With r²SCAN, VASP also relaxed the states that are stable or nearly so in a larger supercell, of 144 atoms whose images lie 12.4 Å apart, and corrected them likewise. That changed their energies by +0.07 eV at +1, −0.01 eV at 0 with the hole trapped and −0.02 eV at −1. The results include those changes, while the structures, the relaxation that follows a capture and any other state's energy are the first cell's.", "The level (+1/0) isn't settled, since if the localised hole comes out too deep, it comes out too near the valence band. At the level (0/−1) the hole is localised on a single O (one with 2 Hf and 1 Ho neighbours). Its energy is taken from the orbital that it empties, in the distorted cell with that orbital filled, since r²SCAN would spread it out, and moves with the valence-band top from r²SCAN to HSE06.", "At a charge of −1, it has 7 O at 2.16 to 2.35 Å, where Hf had 7 O at 2.04 to 2.25 Å. At a charge of +1, it has 7 O at 2.16 to 2.34 Å, where Hf had 7 O at 2.04 to 2.25 Å, and one O atom has moved 1.0 Å off its site. At a charge of 0 the defect has the localised hole. 67% of its orbital is on one O, with 14% in all on two more O nearby. The first O's 2 bonds to Hf, of 1.99 to 2.08 Å, lengthen by 0.11 Å, and its bond to Ho, of 2.16 Å, lengthens by 0.09 Å.", "At a charge of 0 the defect can capture an electron from the conduction-band bottom, which frees 4.92 eV. The atoms then move, by 2.8 amu^½ Å in mass-weighted distance, and give 1.06 eV to phonons, so the emission peaks at 3.86 eV. Of that relaxation, 0.34 eV is the correction for the cell's size, mostly for the ions' polarisation beyond it. The motion and its forces are only those within the cell. By the forces that set off that motion, the phonons' mean energy is 48 meV, and so the Huang–Rhys factor is 22. That makes the band 0.53 eV wide at half its height in the cold, and 0.62 eV at 300 K. The two states' parabolas cross 3.5 eV up, which is the classical barrier to capture without light. Any error in HSE06's gap passes into these energies. Stiff modes rule the phonons' mean energy, so the Huang–Rhys factor is a lower bound. This isn't the light of a transition within Ho's own d or f shells, which wasn't calculated. In our tests in GaN, this method's emission peaks were 0.15 to 0.9 eV too low.", "By this method a hole also traps itself in the perfect crystal, by 0.40 eV, so no more than the rest of its depth binds it to the defect.", "O₂ is taken as no richer than at 1000 K and 1 bar, and all else is at 0 K. With the Fermi level less than 3.10 eV below the conduction-band bottom its energy is below zero, so it would form until it had pushed the Fermi level back.", "The charge 0 is stable by only 0.12 eV, which is within this method's error, so it may not be stable at all. This Ho has no valence electron left to give once the defect's charge is −1, so at +1 the further holes are on the host's atoms, some of which may have formed a new bond. Only the nearest neighbours are listed, so longer bonds may be left out. HSE06 often makes so wide a gap too narrow, by a few tenths of an eV or, in the widest, by over 2 eV, so levels may lie further from one edge or both than is given, and one just inside the true gap may be missed. The edges' error also passes into the formation energies of charged states, and of those with a shallow or localised carrier.", "With two or more holes, this defect may have a lower structure than the search found, since two O atoms can then bond, and not every pair was tried. So the values that this is likeliest to change aren't given, and the others are for the structures that were found."]}, "run_times": {"this_property": ["Our DFT code, r²SCAN single point, 2 runs: 15 s (12 atoms, 72 k-points) and 23 s (72 atoms, 1 k-point) on 4 vCPUs (Intel Xeon).", "Our DFT code, r²SCAN single point, 3 runs (72 atoms, 1 k-point, charged cell): 23 to 28 s each on 16 vCPUs (Intel Xeon), summing to 74 s.", "Our DFT code, HSE06 single point with band energies (12 atoms, 40 k-points, bands at 5 k-points): 63 s on 16 vCPUs (Intel Xeon).", "Our DFT code, r²SCAN single point with band energies, 2 runs (12 atoms, 126 k-points): 9 s (bands at 16 k-points) and 15 s (bands at 4 k-points) on 4 vCPUs (Intel Xeon).", "Our DFT code, r²SCAN DFPT Γ-point phonons, permittivity and Born charges with their ground state (12 atoms, 72 k-points, further k-points of its own for the field's response): 29 s on 16 vCPUs (Intel Xeon).", "pydefect, finite-size charge corrections, 38 runs: 2 to 5 s each on 4 vCPUs, summing to 1.7 min.", "Its runs, timed or not, include those on the perfect crystal, and any on an element, but not those behind its hull of competing phases."]}}